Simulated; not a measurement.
{"pair": "He–Xe", "atomic_numbers": [2, 54], "series": ["Short-range repulsion between He and another atom", "Short-range repulsion between Xe and another atom"], "about": "The energy of two neutral atoms as they're pushed together, over that of the separate atoms in the same method. It sets how an ion scatters and slows in plasma etching, sputtering and implantation. Each value is that of the lowest electronic state found with the nuclei at rest. A real collision can be too fast to stay in that state, and can eject electrons, and in a solid the neighbours change the last few eV.", "method": "All-electron calculations in PySCF, spin-unrestricted, with scalar relativity (spin-free X2C), Gaussian nuclei, density fitting and no spin–orbit coupling. The basis is Dyall's uncontracted all-electron triple-zeta one, to which we added even-tempered diffuse functions, and d and f functions in its gaps. It has no counterpoise correction. Of the functionals, r²SCAN is the main one, and only ωB97M-V has a term for dispersion.", "search": "At each distance r²SCAN searched the spins and the numbers of filled σ, π, δ and φ orbitals, in the like double-zeta basis, with real orbitals and the symmetry C2v. It moved one electron at a time, tried the neighbouring distances' configurations and orbitals, and tried opposite spins on the two atoms. The other methods ranked up to twelve of its configurations within 2 eV of its lowest, in that basis. Its own lowest few and each of theirs were then run in the triple-zeta basis, where each method gives its lowest. They all start from r²SCAN's orbitals, so they can miss a state that it puts higher or lacks, as where Hartree–Fock would part the two spins further, or slide into another of the same symmetry. No solution's stability was tested, so one may be a saddle point, and too high. For each free atom, up to eight within 2 eV were run in every method. A d-block atom was also run from every high-spin filling of its s and d orbitals, and of their hybrids. Under about 100 eV, Hartree–Fock then made a like search of its own for the pair, and gives the lower of its two results. MP2 and CCSD(T) weren't run on that search's states.", "correlated_methods": "CCSD(T) is unrestricted MP2 in the triple-zeta basis, plus the difference between CCSD(T) and MP2 in the double-zeta one, without its highest empty orbitals. For the pair it's the lowest over the configurations that are lowest in r²SCAN, ωB97M-V or MP2. A run with an amplitude over 0.6 has broken down, and isn't counted, for the pair or for an atom. CCSD(T) also needs the same Hartree–Fock determinant in both bases. So under 100 eV it isn't given where a jump in the difference between their MP2 correlation energies suggests otherwise, as at about 0.2% of points. MP2 and CCSD(T) correlate the outer 28 of the 56 electrons, and are given only at distances where a gap still lies between those and the rest. In MP2 tests of four heavy pairs that freeze shallow shells, that raised the repulsion by up to 4% at 20 to 110 eV, and by up to 16% at a few eV.", "formulas": "ZBL, Kr–C and Molière aren't calculations of this pair. They're the general screened Coulomb formulas that simulators of sputtering and implantation use, with the last two on Firsov's screening length, as in SDTrimSP's manual (Mutzke et al., report IPP 2019-02).", "numerical_checks": "A sample of 89 pairs was searched again, about twice as widely. Atoms with open d shells are the hardest to search, and there is one such atom in 39 of those pairs, and two in 14. Of the sample's 1845 distances, the second search was over 0.05 eV lower at 5 (at worst by 0.08 eV, for Mg–La at 2.2 Å, or 4% of its energy of 2.11 eV), and the first at 4 (at worst by 0.12 eV, for Br–Zr at 2 Å, or 7.1% of its energy of -1.67 eV). At 24 test geometries of 12 pairs, a much finer grid, exact integrals on the same density, and dropping fewer nearly dependent functions each moved r²SCAN's repulsion by at most 0.004 eV, and at most 0.7%.", "lab_check": "Pairs of noble gases missed our check against 26 curves of 14 pairs, which were fitted to the scattering of fast beams between 1954 and 1974, and mostly come from one review (Leonas, Sov. Phys. Usp. 15, 266 (1973)). At the middles of those curves, from 0.4 to 78 eV, r²SCAN's closest approach is off by a mean 5.4% (the mark was 5%, the signed mean is +3.7% and the worst 13%), CCSD(T)'s by 5.4% and the ZBL formula's by 9.7%. In its changes between pairs, of a mean 0.61 Å, r²SCAN is off by 21% (the mark was a third), with the right sign in 219 of the 222 over 0.1 Å.", "doubts": ["Some of these results are doubtful; see the notes after them."], "free_atoms_in_r²SCAN": {"He": {"spin": 0, "highest_filled_level_eV": -16.54}, "Xe": {"spin": 0, "highest_filled_level_eV": -8.59}}, "energies_eV": [{"distance_Å": 0.1, "r²SCAN": 7222.6, "LDA": 7219.9, "PBE0": 7221.2, "ωB97M-V": 7222.0, "Hartree–Fock": 7223.2, "MP2": 7221.4, "CCSD(T)": 7221.4, "ZBL": 7566.1, "Kr–C": 7357.7, "Molière": 7032.5}, {"distance_Å": 0.125, "r²SCAN": 5005.2, "LDA": 5002.5, "PBE0": 5004.1, "ωB97M-V": 5004.8, "Hartree–Fock": 5006.1, "MP2": 5004.1, "CCSD(T)": 5004.1, "ZBL": 5251.5, "Kr–C": 5070.3, "Molière": 4854.9}, {"distance_Å": 0.15, "r²SCAN": 3669.4, "LDA": 3666.7, "PBE0": 3668.7, "ωB97M-V": 3669.6, "Hartree–Fock": 3672.1, "MP2": 3670.1, "CCSD(T)": 3670.3, "ZBL": 3826.1, "Kr–C": 3676.9, "Molière": 3526.6}, {"distance_Å": 0.2, "r²SCAN": 2196.7, "LDA": 2193.1, "PBE0": 2196.2, "ωB97M-V": 2196.9, "Hartree–Fock": 2200.5, "MP2": 2198.1, "CCSD(T)": 2198.2, "ZBL": 2230.6, "Kr–C": 2137.2, "Molière": 2063.9}, {"distance_Å": 0.25, "r²SCAN": 1411.6, "LDA": 1408.4, "PBE0": 1411.1, "ωB97M-V": 1411.6, "Hartree–Fock": 1416.3, "MP2": 1412.6, "CCSD(T)": 1413.0, "ZBL": 1410.6, "Kr–C": 1354.6, "Molière": 1327.6}, {"distance_Å": 0.3, "r²SCAN": 945.6, "LDA": 942.8, "PBE0": 945.2, "ωB97M-V": 945.5, "Hartree–Fock": 949.6, "MP2": 946.3, "CCSD(T)": 946.5, "ZBL": 941.8, "Kr–C": 908.0, "Molière": 910.7}, {"distance_Å": 0.35, "r²SCAN": 659.9, "LDA": 657.3, "PBE0": 659.6, "ωB97M-V": 659.8, "Hartree–Fock": 663.0, "MP2": 660.5, "CCSD(T)": 660.6, "ZBL": 654.3, "Kr–C": 633.1, "Molière": 654.0}, {"distance_Å": 0.4, "r²SCAN": 479.6, "LDA": 477.2, "PBE0": 479.3, "ωB97M-V": 479.7, "Hartree–Fock": 481.9, "MP2": 480.2, "CCSD(T)": 480.3, "ZBL": 468.9, "Kr–C": 454.6, "Molière": 485.6}, {"distance_Å": 0.45, "r²SCAN": 360.7, "LDA": 358.4, "PBE0": 360.4, "ωB97M-V": 360.9, "Hartree–Fock": 363.0, "MP2": 361.2, "CCSD(T)": 361.3, "ZBL": 344.5, "Kr–C": 334.2, "Molière": 369.6}, {"distance_Å": 0.5, "r²SCAN": 277.9, "LDA": 275.4, "PBE0": 277.8, "ωB97M-V": 278.3, "Hartree–Fock": 280.9, "MP2": 278.7, "CCSD(T)": 278.8, "ZBL": 258.5, "Kr–C": 250.5, "Molière": 286.6}, {"distance_Å": 0.6, "r²SCAN": 171.0, "LDA": 168.8, "PBE0": 170.9, "ωB97M-V": 171.1, "Hartree–Fock": 174.4, "MP2": 171.3, "CCSD(T)": 171.6, "ZBL": 152.9, "Kr–C": 147.4, "Molière": 179.3}, {"distance_Å": 0.7, "r²SCAN": 108.0, "LDA": 106.2, "PBE0": 107.8, "ωB97M-V": 107.9, "Hartree–Fock": 110.1, "MP2": 108.0, "CCSD(T)": 108.2, "ZBL": 95.19, "Kr–C": 91.05, "Molière": 116.3}, {"distance_Å": 0.8, "r²SCAN": 70.06, "LDA": 68.68, "PBE0": 69.85, "ωB97M-V": 69.98, "Hartree–Fock": 71.48, "MP2": 69.98, "CCSD(T)": 70.03, "ZBL": 61.57, "Kr–C": 58.42, "Molière": 77.29}, {"distance_Å": 0.9, "r²SCAN": 47.16, "LDA": 46.03, "PBE0": 46.97, "ωB97M-V": 47.1, "Hartree–Fock": 48.2, "MP2": 47.1, "CCSD(T)": 47.08, "ZBL": 41.01, "Kr–C": 38.62, "Molière": 52.27}, {"distance_Å": 1.0, "r²SCAN": 33.11, "LDA": 32.14, "PBE0": 32.93, "ωB97M-V": 33.06, "Hartree–Fock": 33.94, "MP2": 33.11, "CCSD(T)": 33.05, "ZBL": 27.96, "Kr–C": 26.13, "Molière": 35.81}, {"distance_Å": 1.1, "r²SCAN": 24.1, "LDA": 23.24, "PBE0": 23.93, "ωB97M-V": 24.06, "Hartree–Fock": 24.82, "MP2": 24.15, "CCSD(T)": 24.08, "ZBL": 19.44, "Kr–C": 18.01, "Molière": 24.79}, {"distance_Å": 1.2, "r²SCAN": 17.93, "LDA": 17.14, "PBE0": 17.76, "ωB97M-V": 17.91, "Hartree–Fock": 18.59, "MP2": 17.99, "CCSD(T)": 17.93, "ZBL": 13.74, "Kr–C": 12.6, "Molière": 17.31}, {"distance_Å": 1.3, "r²SCAN": 13.47, "LDA": 12.72, "PBE0": 13.3, "ωB97M-V": 13.45, "Hartree–Fock": 14.09, "MP2": 13.51, "CCSD(T)": 13.47, "ZBL": 9.855, "Kr–C": 8.919, "Molière": 12.17}, {"distance_Å": 1.4, "r²SCAN": 10.14, "LDA": 9.446, "PBE0": 9.979, "ωB97M-V": 10.11, "Hartree–Fock": 10.7, "MP2": 10.14, "CCSD(T)": 10.13, "ZBL": 7.16, "Kr–C": 6.373, "Molière": 8.608}, {"distance_Å": 1.5, "r²SCAN": 7.618, "LDA": 6.985, "PBE0": 7.464, "ωB97M-V": 7.577, "Hartree–Fock": 8.103, "MP2": 7.587, "CCSD(T)": 7.597, "ZBL": 5.265, "Kr–C": 4.59, "Molière": 6.12}, {"distance_Å": 1.6, "r²SCAN": 5.698, "LDA": 5.131, "PBE0": 5.555, "ωB97M-V": 5.647, "Hartree–Fock": 6.103, "MP2": 5.642, "CCSD(T)": 5.661, "ZBL": 3.915, "Kr–C": 3.327, "Molière": 4.37}, {"distance_Å": 1.8, "r²SCAN": 3.132, "LDA": 2.697, "PBE0": 3.018, "ωB97M-V": 3.072, "Hartree–Fock": 3.399, "MP2": 3.057, "CCSD(T)": 3.079, "ZBL": 2.231, "Kr–C": 1.774, "Molière": 2.254}, {"distance_Å": 2.0, "r²SCAN": 1.681, "LDA": 1.36, "PBE0": 1.598, "ωB97M-V": 1.625, "Hartree–Fock": 1.851, "MP2": 1.612, "CCSD(T)": 1.629, "ZBL": 1.317, "Kr–C": 0.961, "Molière": 1.177}, {"distance_Å": 2.2, "r²SCAN": 0.883, "LDA": 0.65, "PBE0": 0.826, "ωB97M-V": 0.836, "Hartree–Fock": 0.99, "MP2": 0.827, "CCSD(T)": 0.838, "ZBL": 0.802, "Kr–C": 0.527, "Molière": 0.621}, {"distance_Å": 2.4, "r²SCAN": 0.456, "LDA": 0.289, "PBE0": 0.416, "ωB97M-V": 0.417, "Hartree–Fock": 0.522, "MP2": 0.411, "CCSD(T)": 0.417, "ZBL": 0.502, "Kr–C": 0.291, "Molière": 0.33}, {"distance_Å": 2.6, "r²SCAN": 0.232, "LDA": 0.113, "PBE0": 0.204, "ωB97M-V": 0.201, "Hartree–Fock": 0.272, "MP2": 0.196, "CCSD(T)": 0.199, "ZBL": 0.321, "Kr–C": 0.162, "Molière": 0.177}, {"distance_Å": 2.8, "r²SCAN": 0.116, "LDA": 0.032, "PBE0": 0.096, "ωB97M-V": 0.092, "Hartree–Fock": 0.141, "MP2": 0.088, "CCSD(T)": 0.089, "ZBL": 0.209, "Kr–C": 0.091, "Molière": 0.095}, {"distance_Å": 3.0, "r²SCAN": 0.058, "LDA": -0.001, "PBE0": 0.043, "ωB97M-V": 0.039, "Hartree–Fock": 0.072, "MP2": 0.036, "CCSD(T)": 0.036, "ZBL": 0.138, "Kr–C": 0.051, "Molière": 0.052}, {"distance_Å": 3.25, "r²SCAN": 0.024, "LDA": -0.013, "PBE0": 0.013, "ωB97M-V": 0.011, "Hartree–Fock": 0.031, "MP2": 0.008, "CCSD(T)": 0.008, "ZBL": 0.084, "Kr–C": 0.025, "Molière": 0.024}], "closest_approach": {"about": "The turning point of a head-on collision with that energy in the centre-of-mass frame, by interpolating each method's energies.", "values": [{"energy_eV": 1, "distance_Å": {"r²SCAN": 2.162, "LDA": 2.085, "PBE0": 2.143, "ωB97M-V": 2.147, "Hartree–Fock": 2.197, "MP2": 2.144, "CCSD(T)": 2.147, "ZBL": 2.11, "Kr–C": 1.987, "Molière": 2.051}, "formulas'_errors_in_%_of_r²SCAN's_distance": {"ZBL": -2.4, "Kr–C": -8.1, "Molière": -5.1}, "of_the_methods_but_Hartree–Fock": {"spread_in_%_of_r²SCAN's_distance": 3.5, "against_ZBL": "they disagree on the sign"}}, {"energy_eV": 3, "distance_Å": {"r²SCAN": 1.814, "LDA": 1.768, "PBE0": 1.802, "ωB97M-V": 1.808, "Hartree–Fock": 1.842, "MP2": 1.806, "CCSD(T)": 1.808, "ZBL": 1.693, "Kr–C": 1.632, "Molière": 1.713}, "formulas'_errors_in_%_of_r²SCAN's_distance": {"ZBL": -6.7, "Kr–C": -10.0, "Molière": -5.6}, "of_the_methods_but_Hartree–Fock": {"spread_in_%_of_r²SCAN's_distance": 2.6, "against_ZBL": "all stop the atoms farther apart"}}, {"energy_eV": 10, "distance_Å": {"r²SCAN": 1.405, "LDA": 1.381, "PBE0": 1.399, "ωB97M-V": 1.404, "Hartree–Fock": 1.424, "MP2": 1.405, "CCSD(T)": 1.405, "ZBL": 1.296, "Kr–C": 1.267, "Molière": 1.357}, "formulas'_errors_in_%_of_r²SCAN's_distance": {"ZBL": -7.8, "Kr–C": -9.8, "Molière": -3.4}, "of_the_methods_but_Hartree–Fock": {"spread_in_%_of_r²SCAN's_distance": 1.7, "against_ZBL": "all stop the atoms farther apart"}}, {"energy_eV": 30, "distance_Å": {"r²SCAN": 1.03, "LDA": 1.021, "PBE0": 1.028, "ωB97M-V": 1.03, "Hartree–Fock": 1.038, "MP2": 1.03, "CCSD(T)": 1.03, "ZBL": 0.981, "Kr–C": 0.964, "Molière": 1.048}, "formulas'_errors_in_%_of_r²SCAN's_distance": {"ZBL": -4.7, "Kr–C": -6.4, "Molière": 1.7}, "of_the_methods_but_Hartree–Fock": {"spread_in_%_of_r²SCAN's_distance": 0.9, "against_ZBL": "all stop the atoms farther apart"}}, {"energy_eV": 100, "distance_Å": {"r²SCAN": 0.717, "LDA": 0.714, "PBE0": 0.717, "ωB97M-V": 0.717, "Hartree–Fock": 0.722, "MP2": 0.717, "CCSD(T)": 0.718, "ZBL": 0.689, "Kr–C": 0.68, "Molière": 0.736}, "formulas'_errors_in_%_of_r²SCAN's_distance": {"ZBL": -3.9, "Kr–C": -5.2, "Molière": 2.7}, "of_the_methods_but_Hartree–Fock": {"spread_in_%_of_r²SCAN's_distance": 0.6, "against_ZBL": "all stop the atoms farther apart"}}, {"energy_eV": 300, "distance_Å": {"r²SCAN": 0.4851, "LDA": 0.4834, "PBE0": 0.485, "ωB97M-V": 0.4853, "Hartree–Fock": 0.4869, "MP2": 0.4856, "CCSD(T)": 0.4856, "ZBL": 0.4737, "Kr–C": 0.4684, "Molière": 0.4908}, "formulas'_errors_in_%_of_r²SCAN's_distance": {"ZBL": -2.3, "Kr–C": -3.4, "Molière": 1.2}, "of_the_methods_but_Hartree–Fock": {"spread_in_%_of_r²SCAN's_distance": 0.4, "against_ZBL": "all stop the atoms farther apart"}}, {"energy_eV": 1000, "distance_Å": {"r²SCAN": 0.2927, "LDA": 0.2923, "PBE0": 0.2926, "ωB97M-V": 0.2927, "Hartree–Fock": 0.2932, "MP2": 0.2928, "CCSD(T)": 0.2928, "ZBL": 0.2922, "Kr–C": 0.2874, "Molière": 0.2869}, "formulas'_errors_in_%_of_r²SCAN's_distance": {"ZBL": -0.2, "Kr–C": -1.8, "Molière": -2.0}, "of_the_methods_but_Hartree–Fock": {"spread_in_%_of_r²SCAN's_distance": 0.2, "against_ZBL": "all stop the atoms farther apart"}}, {"energy_eV": 3000, "distance_Å": {"r²SCAN": 0.1684, "LDA": 0.1683, "PBE0": 0.1683, "ωB97M-V": 0.1684, "Hartree–Fock": 0.1685, "MP2": 0.1684, "CCSD(T)": 0.1684, "ZBL": 0.1714, "Kr–C": 0.1676, "Molière": 0.164}, "formulas'_errors_in_%_of_r²SCAN's_distance": {"ZBL": 1.8, "Kr–C": -0.5, "Molière": -2.6}, "of_the_methods_but_Hartree–Fock": {"spread_in_%_of_r²SCAN's_distance": 0.1, "against_ZBL": "all stop the atoms closer together"}}]}, "momentum_transfer_cross_section": {"about": "The classical scattering integral of 1 − cos θ over the impact area, at that energy in the centre-of-mass frame, by our own quadrature. A calculated curve counts only where it's positive, so the pair's attraction is left out. The nuclear stopping is the energy that the moving atom loses to one at rest, integrated over the impact area, and so is that area times half its loss in a head-on collision. It's for the elements' mean masses, and leaves out electronic stopping.", "values": [{"energy_eV": 100, "area_Å²": {"r²SCAN": 2.05, "LDA": 2.02, "PBE0": 2.05, "ωB97M-V": 2.05, "Hartree–Fock": 2.08, "MP2": 2.05, "CCSD(T)": 2.05, "ZBL": 1.89, "Kr–C": 1.83, "Molière": 2.17}, "formulas'_errors_in_%_of_r²SCAN's_area": {"ZBL": -7.9, "Kr–C": -10.6, "Molière": 6.0}, "nuclear_stopping": {"He on Xe": {"energy_in_the_laboratory_eV": 103, "eV_Å²": {"r²SCAN": 12.1, "ZBL": 11.2}}, "Xe on He": {"energy_in_the_laboratory_eV": 3380, "eV_Å²": {"r²SCAN": 398.0, "ZBL": 366.0}}}}, {"energy_eV": 300, "area_Å²": {"r²SCAN": 1.0, "LDA": 0.992, "PBE0": 1.0, "ωB97M-V": 1.0, "Hartree–Fock": 1.01, "MP2": 1.0, "CCSD(T)": 1.0, "ZBL": 0.934, "Kr–C": 0.912, "Molière": 1.04}, "formulas'_errors_in_%_of_r²SCAN's_area": {"ZBL": -6.6, "Kr–C": -8.8, "Molière": 4.1}, "nuclear_stopping": {"He on Xe": {"energy_in_the_laboratory_eV": 309, "eV_Å²": {"r²SCAN": 17.8, "ZBL": 16.6}}, "Xe on He": {"energy_in_the_laboratory_eV": 10141, "eV_Å²": {"r²SCAN": 582.0, "ZBL": 544.0}}}}, {"energy_eV": 1000, "area_Å²": {"r²SCAN": 0.388, "LDA": 0.387, "PBE0": 0.388, "ωB97M-V": 0.388, "Hartree–Fock": 0.39, "MP2": 0.388, "CCSD(T)": 0.388, "ZBL": 0.381, "Kr–C": 0.371, "Molière": 0.388}, "formulas'_errors_in_%_of_r²SCAN's_area": {"ZBL": -1.7, "Kr–C": -4.3, "Molière": -0.1}, "nuclear_stopping": {"He on Xe": {"energy_in_the_laboratory_eV": 1030, "eV_Å²": {"r²SCAN": 23.0, "ZBL": 22.6}}, "Xe on He": {"energy_in_the_laboratory_eV": 33802, "eV_Å²": {"r²SCAN": 753.0, "ZBL": 740.0}}}}, {"energy_eV": 3000, "area_Å²": {"r²SCAN": 0.144, "LDA": 0.143, "PBE0": 0.144, "ωB97M-V": 0.144, "Hartree–Fock": 0.144, "MP2": 0.144, "CCSD(T)": 0.144, "ZBL": 0.145, "Kr–C": 0.139, "Molière": 0.137}, "formulas'_errors_in_%_of_r²SCAN's_area": {"ZBL": 0.8, "Kr–C": -3.0, "Molière": -5.0}, "nuclear_stopping": {"He on Xe": {"energy_in_the_laboratory_eV": 3091, "eV_Å²": {"r²SCAN": 25.5, "ZBL": 25.7}}, "Xe on He": {"energy_in_the_laboratory_eV": 101406, "eV_Å²": {"r²SCAN": 837.0, "ZBL": 844.0}}}}]}, "electronic_states": {"about": "In r²SCAN. The screening is the energy as a share of the bare nuclei's repulsion. The spin is the excess of electrons with one spin over those with the other, or 2S. Where S² is well over S(S + 1), the determinant mixes several spin states, and its spin needn't be the true ground state's. Other methods' spins are given where their lowest configuration's differs. A dipole is positive if the second atom's end is. The next configuration's energy is over the lowest's, and is given only where one that was run lies within 1 eV. It has to differ in its numbers of σ, π, δ or φ electrons, or of doubly filled orbitals.", "values": [{"distance_Å": 0.1, "screening": 0.464, "electrons": "24 σ, 24 π, 8 δ", "spin": 0, "S²": 0.78, "highest_filled_level_eV": -2.87, "dipole_D": -0.03, "next_configuration_eV": 0.35, "starts_tried": 13}, {"distance_Å": 0.125, "screening": 0.402, "electrons": "24 σ, 24 π, 8 δ", "spin": 2, "S²": 2.0, "highest_filled_level_eV": -2.01, "dipole_D": 0.11, "spin_in_other_methods": {"LDA": 0, "PBE0": 0, "ωB97M-V": 0, "Hartree–Fock": 0, "MP2": 0, "CCSD(T)": 0}, "next_configuration_eV": 0.42, "starts_tried": 13}, {"distance_Å": 0.15, "screening": 0.354, "electrons": "24 σ, 24 π, 8 δ", "spin": 2, "S²": 2.0, "highest_filled_level_eV": -2.17, "dipole_D": 0.63, "starts_tried": 14}, {"distance_Å": 0.2, "screening": 0.283, "electrons": "24 σ, 24 π, 8 δ", "spin": 0, "S²": 0.26, "highest_filled_level_eV": -2.14, "dipole_D": 1.68, "next_configuration_eV": 0.69, "starts_tried": 12}, {"distance_Å": 0.25, "screening": 0.227, "electrons": "24 σ, 24 π, 8 δ", "spin": 0, "S²": 0.0, "highest_filled_level_eV": -2.72, "dipole_D": 0.41, "starts_tried": 8}, {"distance_Å": 0.3, "screening": 0.182, "electrons": "24 σ, 24 π, 8 δ", "spin": 0, "S²": 0.0, "highest_filled_level_eV": -2.69, "dipole_D": 0.32, "starts_tried": 8}, {"distance_Å": 0.35, "screening": 0.149, "electrons": "24 σ, 24 π, 8 δ", "spin": 0, "S²": 0.05, "highest_filled_level_eV": -2.26, "dipole_D": 0.45, "spin_in_other_methods": {"Hartree–Fock": 2}, "starts_tried": 8}, {"distance_Å": 0.4, "screening": 0.123, "electrons": "24 σ, 24 π, 8 δ", "spin": 0, "S²": 0.6, "highest_filled_level_eV": -2.11, "dipole_D": 1.75, "next_configuration_eV": 0.25, "starts_tried": 12}, {"distance_Å": 0.45, "screening": 0.104, "electrons": "24 σ, 24 π, 8 δ", "spin": 0, "S²": 0.83, "highest_filled_level_eV": -2.21, "dipole_D": 2.38, "spin_in_other_methods": {"Hartree–Fock": 2, "MP2": 2, "CCSD(T)": 2}, "starts_tried": 13}, {"distance_Å": 0.5, "screening": 0.0893, "electrons": "24 σ, 24 π, 8 δ", "spin": 0, "S²": 0.32, "highest_filled_level_eV": -2.19, "dipole_D": 3.98, "next_configuration_eV": 0.54, "starts_tried": 12}, {"distance_Å": 0.6, "screening": 0.066, "electrons": "24 σ, 24 π, 8 δ", "spin": 0, "S²": 0.0, "highest_filled_level_eV": -2.86, "dipole_D": 4.19, "starts_tried": 8}, {"distance_Å": 0.7, "screening": 0.0486, "electrons": "24 σ, 24 π, 8 δ", "spin": 0, "S²": 0.0, "highest_filled_level_eV": -3.3, "dipole_D": 2.96, "starts_tried": 6}, {"distance_Å": 0.8, "screening": 0.036, "electrons": "24 σ, 24 π, 8 δ", "spin": 0, "S²": 0.0, "highest_filled_level_eV": -3.41, "dipole_D": 1.79, "starts_tried": 6}, {"distance_Å": 0.9, "screening": 0.0273, "electrons": "24 σ, 24 π, 8 δ", "spin": 0, "S²": 0.0, "highest_filled_level_eV": -3.36, "dipole_D": 0.5, "starts_tried": 6}, {"distance_Å": 1.0, "screening": 0.0213, "electrons": "24 σ, 24 π, 8 δ", "spin": 0, "S²": 0.0, "highest_filled_level_eV": -3.22, "dipole_D": -1.03, "starts_tried": 6}, {"distance_Å": 1.1, "screening": 0.017, "electrons": "24 σ, 24 π, 8 δ", "spin": 0, "S²": 0.0, "highest_filled_level_eV": -3.12, "dipole_D": -2.42, "starts_tried": 6}, {"distance_Å": 1.2, "screening": 0.0138, "electrons": "24 σ, 24 π, 8 δ", "spin": 0, "S²": 0.0, "highest_filled_level_eV": -3.31, "dipole_D": -2.95, "starts_tried": 6}, {"distance_Å": 1.3, "screening": 0.0113, "electrons": "24 σ, 24 π, 8 δ", "spin": 0, "S²": 0.0, "highest_filled_level_eV": -3.79, "dipole_D": -2.76, "starts_tried": 5}, {"distance_Å": 1.4, "screening": 0.00913, "electrons": "24 σ, 24 π, 8 δ", "spin": 0, "S²": 0.0, "highest_filled_level_eV": -4.42, "dipole_D": -2.36, "starts_tried": 5}, {"distance_Å": 1.5, "screening": 0.00735, "electrons": "24 σ, 24 π, 8 δ", "spin": 0, "S²": 0.0, "highest_filled_level_eV": -5.06, "dipole_D": -1.98, "starts_tried": 5}, {"distance_Å": 1.6, "screening": 0.00586, "electrons": "24 σ, 24 π, 8 δ", "spin": 0, "S²": 0.0, "highest_filled_level_eV": -5.68, "dipole_D": -1.65, "starts_tried": 5}, {"distance_Å": 1.8, "screening": 0.00363, "electrons": "24 σ, 24 π, 8 δ", "spin": 0, "S²": 0.0, "highest_filled_level_eV": -6.71, "dipole_D": -1.14, "starts_tried": 5}, {"distance_Å": 2.0, "screening": 0.00216, "electrons": "24 σ, 24 π, 8 δ", "spin": 0, "S²": 0.0, "highest_filled_level_eV": -7.44, "dipole_D": -0.79, "starts_tried": 5}, {"distance_Å": 2.2, "screening": 0.00125, "electrons": "24 σ, 24 π, 8 δ", "spin": 0, "S²": 0.0, "highest_filled_level_eV": -7.91, "dipole_D": -0.54, "starts_tried": 5}, {"distance_Å": 2.4, "screening": 0.000703, "electrons": "24 σ, 24 π, 8 δ", "spin": 0, "S²": 0.0, "highest_filled_level_eV": -8.2, "dipole_D": -0.36, "starts_tried": 5}, {"distance_Å": 2.6, "screening": 0.000387, "electrons": "24 σ, 24 π, 8 δ", "spin": 0, "S²": 0.0, "highest_filled_level_eV": -8.36, "dipole_D": -0.23, "starts_tried": 5}, {"distance_Å": 2.8, "screening": 0.000209, "electrons": "24 σ, 24 π, 8 δ", "spin": 0, "S²": 0.0, "highest_filled_level_eV": -8.46, "dipole_D": -0.15, "starts_tried": 5}, {"distance_Å": 3.0, "screening": 0.000112, "electrons": "24 σ, 24 π, 8 δ", "spin": 0, "S²": 0.0, "highest_filled_level_eV": -8.51, "dipole_D": -0.09, "starts_tried": 5}, {"distance_Å": 3.25, "screening": 5.09e-05, "electrons": "24 σ, 24 π, 8 δ", "spin": 0, "S²": 0.0, "highest_filled_level_eV": -8.55, "dipole_D": -0.05, "starts_tried": 4}]}, "convergence_with_the_basis": [{"distance_Å": 0.15, "r²SCAN_eV": {"double_zeta": 3673.4, "triple_zeta": 3669.4, "quadruple_zeta": 3668.4}, "triple_over_quadruple_in_%": 0.0}, {"distance_Å": 0.5, "r²SCAN_eV": {"double_zeta": 280.4, "triple_zeta": 277.9, "quadruple_zeta": 277.1}, "triple_over_quadruple_in_%": 0.3}, {"distance_Å": 1.0, "r²SCAN_eV": {"double_zeta": 33.36, "triple_zeta": 33.11, "quadruple_zeta": 33.06}, "triple_over_quadruple_in_%": 0.1}, {"distance_Å": 1.8, "r²SCAN_eV": {"double_zeta": 3.133, "triple_zeta": 3.132, "quadruple_zeta": 3.127}, "triple_over_quadruple_in_%": 0.2}], "against_VASP": {"about": "How close VASP's PAW files can come. These are other runs than those above: r²SCAN without spin and with Fermi smearing of 0.3 eV, for the pair and its atoms, so that both codes treat spin and occupations alike. The values are free energies. VASP had its PBE-made files, a cubic box of 11 Å and the stated cutoff. Its error is against PySCF with all electrons, and includes those of its frozen cores, its overlapping spheres, its cutoff and its box, and that of PySCF's basis. The box's reached 3.5% in tests with Cs, at 3 eV. VASP's error is given as a percentage only where the all-electron repulsion is over 3 eV. A null is a run that didn't converge or finish, as VASP's may not where its spheres overlap far.", "values": [{"distance_Å": 0.5, "all_electrons_eV": 277.8, "VASP_eV": {"He and Xe at 400 eV": 245.5, "He_GW and Xe_sv_GW at 900 eV": 332.7}, "error_in_%": {"He and Xe at 400 eV": -11.6, "He_GW and Xe_sv_GW at 900 eV": 19.8}}, {"distance_Å": 0.6, "all_electrons_eV": 171.0, "VASP_eV": {"He and Xe at 400 eV": 166.6, "He_GW and Xe_sv_GW at 900 eV": 197.0}, "error_in_%": {"He and Xe at 400 eV": -2.6, "He_GW and Xe_sv_GW at 900 eV": 15.2}}, {"distance_Å": 0.7, "all_electrons_eV": 108.0, "VASP_eV": {"He and Xe at 400 eV": 114.1, "He_GW and Xe_sv_GW at 900 eV": 119.8}, "error_in_%": {"He and Xe at 400 eV": 5.7, "He_GW and Xe_sv_GW at 900 eV": 10.9}}, {"distance_Å": 0.8, "all_electrons_eV": 70.05, "VASP_eV": {"He and Xe at 400 eV": 79.04, "He_GW and Xe_sv_GW at 900 eV": 75.71}, "error_in_%": {"He and Xe at 400 eV": 12.8, "He_GW and Xe_sv_GW at 900 eV": 8.1}}, {"distance_Å": 0.9, "all_electrons_eV": 47.15, "VASP_eV": {"He and Xe at 400 eV": 55.49, "He_GW and Xe_sv_GW at 900 eV": 49.83}, "error_in_%": {"He and Xe at 400 eV": 17.7, "He_GW and Xe_sv_GW at 900 eV": 5.7}}, {"distance_Å": 1.0, "all_electrons_eV": 33.08, "VASP_eV": {"He and Xe at 400 eV": 39.52, "He_GW and Xe_sv_GW at 900 eV": 34.2}, "error_in_%": {"He and Xe at 400 eV": 19.4, "He_GW and Xe_sv_GW at 900 eV": 3.4}}, {"distance_Å": 1.1, "all_electrons_eV": 24.08, "VASP_eV": {"He and Xe at 400 eV": 28.42, "He_GW and Xe_sv_GW at 900 eV": 24.49}, "error_in_%": {"He and Xe at 400 eV": 18.0, "He_GW and Xe_sv_GW at 900 eV": 1.7}}, {"distance_Å": 1.2, "all_electrons_eV": 17.92, "VASP_eV": {"He and Xe at 400 eV": 20.55, "He_GW and Xe_sv_GW at 900 eV": 18.05}, "error_in_%": {"He and Xe at 400 eV": 14.7, "He_GW and Xe_sv_GW at 900 eV": 0.7}}, {"distance_Å": 1.3, "all_electrons_eV": 13.47, "VASP_eV": {"He and Xe at 400 eV": 14.95, "He_GW and Xe_sv_GW at 900 eV": 13.5}, "error_in_%": {"He and Xe at 400 eV": 11.0, "He_GW and Xe_sv_GW at 900 eV": 0.3}}, {"distance_Å": 1.4, "all_electrons_eV": 10.14, "VASP_eV": {"He and Xe at 400 eV": 10.97, "He_GW and Xe_sv_GW at 900 eV": 10.15}, "error_in_%": {"He and Xe at 400 eV": 8.2, "He_GW and Xe_sv_GW at 900 eV": 0.1}}, {"distance_Å": 1.5, "all_electrons_eV": 7.618, "VASP_eV": {"He and Xe at 400 eV": 8.081, "He_GW and Xe_sv_GW at 900 eV": 7.617}, "error_in_%": {"He and Xe at 400 eV": 6.1, "He_GW and Xe_sv_GW at 900 eV": 0.0}}, {"distance_Å": 1.6, "all_electrons_eV": 5.698, "VASP_eV": {"He and Xe at 400 eV": 5.955, "He_GW and Xe_sv_GW at 900 eV": 5.693}, "error_in_%": {"He and Xe at 400 eV": 4.5, "He_GW and Xe_sv_GW at 900 eV": -0.1}}]}, "notes_on_the_results": {"doubts": ["At 0.1, 0.125 Å a coupled-cluster amplitude is over 0.25, so one determinant describes the pair poorly, and MP2 and CCSD(T) are less sure there."]}, "run_times": ["a free atom's levels in PySCF, in r²SCAN and then Hartree–Fock, to choose its frozen core, 2 runs (1 atoms): 2 to 4 s each on 16 vCPUs (AMD EPYC).", "all-electron runs of a free atom in PySCF: a search of its configurations in r²SCAN, and then LDA, PBE0, ωB97M-V, Hartree–Fock, MP2 and CCSD(T), 2 runs (1 atoms): 6 to 53 s each on 16 vCPUs (AMD EPYC).", "all-electron runs of the pair at each distance in PySCF: a search of its configurations in r²SCAN, and then LDA, PBE0, ωB97M-V, Hartree–Fock, MP2 and CCSD(T) (2 atoms): 1,188 s on 32 vCPUs (Intel Xeon).", "a search of the pair's configurations, in all-electron Hartree–Fock in PySCF (2 atoms): 131 s on 16 vCPUs (AMD EPYC).", "all-electron r²SCAN single points without spin in PySCF, of the pair and its atoms (2 atoms): 63 s on 16 vCPUs (AMD EPYC)."]}